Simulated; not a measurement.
{"material": "Ag₃Sn on ZnO(10-10)", "family": "contacts to zinc oxide and gallium oxide", "design": {"semiconductor": "ZnO", "face": "(10-10)", "contact": "Ag3Sn"}, "name": "Ag₃Sn on ZnO(10-10)", "semiconductor": "ZnO", "semiconductor_face": "(10-10)", "contact": "Ag3Sn", "contact_structure": "relaxed from COD 9011118", "contact_space_group": "Pmmn", "spin": "none, so any magnetic order is left out", "terminating_element": null, "segregated_element": null, "method": "Periodic cells of alternating semiconductor and contact, each with two interfaces and its own orientation of the contact, which takes the strain. The learned potential PET-MAD chose each cell's endings and arrangement. Our DFT code then relaxed all but the semiconductor's middle in r²SCAN (PAW, 480 eV). A barrier joins r²SCAN's Fermi level to the bulk's HSE06 band edges through the electrostatic potential in that middle, with spin–orbit coupling in the valence edge. It and the interface energy are means of the cell's two interfaces. The interface energy is against the bulk semiconductor and the strained contact, whose strain energy is the learned potential's, at the chemical potentials given, which are in the middle of any range that is left free, and against the pure element for any added atoms. That with no reservoir has each cell at the potentials that favour it least, of those that the two crystals allow. A relaxation has settled once its forces are under 0.12 eV/Å and the next step promises under 0.03 eV, or once they are under 0.35 eV/Å and two steps have gained under 0.03 eV.", "check_against_measurements": {"summary": "This method failed its comparison with measurements on such contacts. Against published electron barriers of 28 contacts on ZnO and β-Ga₂O₃, it was 0.57 eV off (root mean square), and 0.28 eV too low on average. The difference between two contacts was 0.75 eV off, which is worse than the 0.25 eV of predicting none, as it makes barriers vary with the metal far more than measured ones do. Compounds and interface energies are unchecked. That comparison came before the search was made to favour stoichiometric faces, and a rerun of most of its cases was still worse than predicting none. The calculated gaps of ZnO and β-Ga₂O₃ are only 2.50 and 4.19 eV, against a measured 3.35 (as quoted in Allen's thesis, University of Canterbury, 2008) and 4.88 (as quoted by Mock et al., Physical Review B 96, 245205, 2017), so hole barriers are probably too low. So these values are this method's, and aren't known to be a real contact's.", "properties": {}}, "notes": ["with one cell, the barrier is that of the arrangement found, and another search could give a different one", "every interface is clean and at 0 K; the search lets the outer 3 to 4 Å of each crystal mix, which for a reactive metal can take up most or all of the contact, as that may be only 11 Å thick", "the search is short and can miss the lowest arrangement, and the barriers have no image lowering or band bending", "the k-mesh is shifted to leave out the zone's centre, so states at a band's very edge aren't sampled; a negative barrier means that the Fermi level lies in the band, and its size is rough", "VASP supplied the band edges' small steps from the k-mesh to the true extrema, and the spin–orbit shift", "in choosing the cells, any more or less O than a stoichiometric face has was priced at whichever end of the semiconductor's range of chemical potentials favours it least"], "caution": "Some of these results are doubtful; see the notes after them.", "electron_barrier_eV": 0.03, "hole_barrier_eV": 2.47, "hse06_band_gap_eV": 2.5, "interface_energy_J_per_m2": 1.21, "interface_energy_with_no_reservoir_J_per_m2": 1.21, "values_are": "means over the cells", "cells_without_a_result": 0, "barrier_standard_error_eV": 0.27, "barrier_standard_error_is": "from the 0.27 eV by which such a contact's cells usually scatter", "chemical_potentials_against_the_elements_eV": {"Zn": -1.64, "O": -1.64, "Ag": -0.01, "Sn": -0.03}, "cells": [{"contact_face": "(010)", "contact_strains_percent": [1.3, 0.3], "area_angstrom2": 50.8, "formula": "Ag35O48Sn13Zn48", "electron_barrier_eV": 0.03, "hole_barrier_eV": 2.47, "interface_energy_J_per_m2": 1.21, "rough_electron_barriers_at_the_semiconductors_upper_and_lower_faces_from_the_field_in_its_middle_eV": [-0.1, 0.17], "k_mesh": [6, 4, 1], "largest_force_eV_per_angstrom": 0.045, "relaxation_settled": true, "thickest_mixed_layer_angstrom": 0.0, "contact_atoms": 48, "contact_atoms_over_3.6_angstrom_from_the_semiconductors": 37, "structure_from_the_learned_potential": {"lattice_angstrom": [[0.0, 5.226, 0.0], [-9.716, 0.0, 0.0], [6.009, -0.65, 41.448]], "species": ["Ag", "Ag", "Ag", "Ag", "Ag", "Ag", "Ag", "Ag", "Sn", "Sn", "Ag", "Zn", "Zn", "Zn", "O", "O", "O", "O", "O", "O", "Zn", "Zn", "Zn", "Zn", "Zn", "Zn", "O", "O", "O", "O", "O", "O", "Zn", "Zn", "Zn", "Zn", "O", "Zn", "O", "Zn", "O", "Zn", "O", "Zn", "O", "Zn", "O", "Zn", "O", "Zn", "O", "Zn", "O", "Zn", "O", "Zn", "O", "Zn", "O", "Zn", "O", "Zn", "O", "Zn", "O", "Zn", "O", "Zn", "O", "Zn", "O", "Zn", "O", "Zn", "O", "Zn", "O", "Zn", "O", "Zn", "O", "Zn", "O", "Zn", "Zn", "Zn", "O", "O", "O", "O", "Zn", "O", "O", "Zn", "Zn", "Zn", "Zn", "Zn", "O", "O", "O", "O", "O", "Zn", "Zn", "O", "Zn", "Sn", "Sn", "Sn", "Ag", "Ag", "Ag", "Ag", "Ag", "Ag", "Sn", "Sn", "Ag", "Ag", "Ag", "Ag", "Ag", "Ag", "Ag", "Ag", "Sn", "Sn", "Ag", "Ag", "Ag", "Ag", "Sn", "Sn", "Ag", "Ag", "Ag", "Ag", "Ag", "Ag", "Ag", "Ag", "Sn", "Sn"], "cartesian_positions_angstrom": [[-3.931, 3.595, -18.38], [-6.747, 2.044, -17.366], [0.074, 2.979, -14.65], [-2.88, 3.417, -14.309], [-6.69, 2.947, -14.508], [-0.343, 5.022, -12.757], [-6.111, 0.166, -12.899], [-3.283, 0.336, -12.588], [-4.772, 2.759, -12.328], [-8.234, 2.176, -12.182], [-1.392, 2.358, -12.198], [-1.624, 5.239, -10.334], [-4.866, 5.256, -10.346], [-8.125, 5.214, -10.367], [-4.871, 3.224, -10.256], [-8.086, 3.235, -10.278], [-1.62, 3.293, -10.129], [-6.49, 0.592, -9.379], [-3.264, 0.619, -9.354], [-9.709, 0.622, -9.342], [-3.218, 2.597, -9.298], [-6.488, 2.572, -9.297], [-0.019, 2.603, -9.281], [-3.244, 5.212, -7.461], [-6.483, 5.208, -7.47], [-0.003, 5.216, -7.456], [-6.479, 3.228, -7.473], [-3.254, 3.235, -7.45], [-9.704, 3.239, -7.436], [-8.091, 0.619, -6.546], [-1.627, 0.626, -6.549], [-4.87, 0.62, -6.551], [-1.624, 2.61, -6.521], [-4.865, 2.599, -6.514], [-8.091, 2.599, -6.511], [-4.859, 0.006, -4.661], [-4.861, 3.251, -4.67], [-1.619, 0.008, -4.662], [-1.619, 3.254, -4.67], [-8.097, 0.006, -4.659], [-8.094, 3.252, -4.668], [-6.478, 2.62, -3.74], [-6.478, 0.64, -3.74], [-3.239, 2.62, -3.74], [-3.239, 0.64, -3.74], [0.0, 2.62, -3.74], [0.0, 0.64, -3.74], [-3.239, 0.008, -1.87], [-3.239, 3.253, -1.87], [0.0, 0.008, -1.87], [0.0, 3.253, -1.87], [-6.478, 0.008, -1.87], [-6.478, 3.253, -1.87], [-4.858, 2.62, -0.935], [-4.858, 0.64, -0.935], [-1.619, 2.62, -0.935], [-1.619, 0.64, -0.935], [-8.097, 2.62, -0.935], [-8.097, 0.64, -0.935], [-1.619, 0.008, 0.935], [-1.619, 3.253, 0.935], [-8.097, 0.008, 0.935], [-8.097, 3.253, 0.935], [-4.858, 0.008, 0.935], [-4.858, 3.253, 0.935], [-3.239, 2.62, 1.87], [-3.239, 0.64, 1.87], [0.0, 2.62, 1.87], [0.0, 0.64, 1.87], [-6.478, 2.62, 1.87], [-6.478, 0.64, 1.87], [0.0, 0.008, 3.74], [0.0, 3.253, 3.74], [-6.478, 0.008, 3.74], [-6.478, 3.253, 3.74], [-3.239, 0.008, 3.74], [-3.239, 3.253, 3.74], [-1.619, 2.62, 4.655], [-1.617, 0.64, 4.671], [-8.097, 2.619, 4.655], [-8.099, 0.64, 4.673], [-4.858, 2.623, 4.667], [-4.859, 0.641, 4.674], [-1.6, 5.213, 6.51], [-8.112, 5.212, 6.511], [-4.866, 5.214, 6.514], [-8.097, 3.234, 6.544], [-1.618, 3.234, 6.544], [-4.863, 3.232, 6.568], [-3.23, 0.62, 7.43], [-3.229, 2.599, 7.462], [-9.714, 0.618, 7.485], [-6.492, 0.619, 7.449], [-9.715, 2.6, 7.459], [-6.492, 2.6, 7.472], [-3.2, 5.177, 9.242], [-9.706, 5.202, 9.328], [-6.526, 5.181, 9.268], [-3.21, 3.198, 9.377], [-9.711, 3.225, 9.336], [-6.523, 3.203, 9.387], [-4.857, 0.603, 10.127], [-1.624, 0.626, 10.269], [-1.583, 2.621, 10.401], [-4.861, 2.62, 10.295], [-8.091, 0.622, 10.31], [-8.134, 2.623, 10.408], [-4.792, 5.187, 12.166], [-1.883, 4.874, 12.198], [-7.852, 5.007, 12.322], [0.008, 2.825, 12.653], [-5.177, 2.621, 12.92], [-2.554, 1.951, 14.058], [-7.564, 2.046, 14.413], [-0.152, 0.425, 14.237], [-5.094, 0.692, 14.936], [-0.281, 3.087, 15.622], [-5.298, 3.3, 15.854], [-2.672, 4.635, 15.596], [-7.694, 4.844, 16.085], [-2.966, 2.094, 17.024], [-7.72, 2.201, 17.469], [-5.428, 0.533, 17.714], [-0.46, 0.622, 17.074], [-5.218, 3.109, 18.886], [-0.444, 3.292, 18.523], [-2.83, 4.926, 18.693], [-7.636, 4.684, 19.317], [-4.941, 0.581, 20.568], [-0.382, 0.761, 19.852], [-2.738, 2.361, 20.083], [-7.456, 2.039, 20.429], [-4.805, 3.216, 21.957], [-0.504, 2.953, 21.763], [-2.31, 5.224, 21.865], [-6.157, 5.556, 23.128], [-2.692, 3.227, 24.197], [-5.431, 2.875, 24.656], [-3.652, 0.634, 24.251], [0.938, 0.154, 22.221], [-5.44, 5.31, 26.422], [0.184, 3.997, 24.858], [-2.109, 4.923, 26.418], [-7.892, 6.243, 25.331]]}, "structure_relaxed_in_r2scan": {"lattice_angstrom": [[0.0, 5.226, 0.0], [-9.716, 0.0, 0.0], [5.91, -0.805, 41.497]], "species": ["Ag", "Ag", "Ag", "Ag", "Ag", "Ag", "Ag", "Ag", "Sn", "Sn", "Ag", "Zn", "Zn", "Zn", "O", "O", "O", "O", "O", "O", "Zn", "Zn", "Zn", "Zn", "Zn", "Zn", "O", "O", "O", "O", "O", "O", "Zn", "Zn", "Zn", "Zn", "O", "Zn", "O", "Zn", "O", "Zn", "O", "Zn", "O", "Zn", "O", "Zn", "O", "Zn", "O", "Zn", "O", "Zn", "O", "Zn", "O", "Zn", "O", "Zn", "O", "Zn", "O", "Zn", "O", "Zn", "O", "Zn", "O", "Zn", "O", "Zn", "O", "Zn", "O", "Zn", "O", "Zn", "O", "Zn", "O", "Zn", "O", "Zn", "Zn", "Zn", "O", "O", "O", "O", "Zn", "O", "O", "Zn", "Zn", "Zn", "Zn", "Zn", "O", "O", "O", "O", "O", "Zn", "Zn", "O", "Zn", "Sn", "Sn", "Sn", "Ag", "Ag", "Ag", "Ag", "Ag", "Ag", "Sn", "Sn", "Ag", "Ag", "Ag", "Ag", "Ag", "Ag", "Ag", "Ag", "Sn", "Sn", "Ag", "Ag", "Ag", "Ag", "Sn", "Sn", "Ag", "Ag", "Ag", "Ag", "Ag", "Ag", "Ag", "Ag", "Sn", "Sn"], "cartesian_positions_angstrom": [[-3.782, 3.565, -18.356], [-6.806, 1.822, -17.217], [0.16, 3.01, -14.7], [-2.827, 3.486, -14.46], [-6.657, 2.926, -14.349], [-0.451, 4.968, -12.773], [-6.186, 0.288, -12.746], [-3.363, 0.293, -12.619], [-4.676, 2.854, -12.357], [-8.36, 2.187, -12.171], [-1.497, 2.325, -12.244], [-1.626, 5.254, -10.352], [-4.86, 5.263, -10.323], [-8.113, 5.236, -10.414], [-4.86, 3.24, -10.252], [-8.099, 3.257, -10.277], [-1.621, 3.313, -10.128], [-6.49, 0.605, -9.375], [-3.255, 0.634, -9.349], [-9.702, 0.635, -9.357], [-3.214, 2.614, -9.3], [-6.49, 2.587, -9.329], [-0.026, 2.621, -9.285], [-3.238, 5.219, -7.476], [-6.484, 5.214, -7.488], [0.002, 5.227, -7.49], [-6.479, 3.233, -7.482], [-3.253, 3.244, -7.437], [-9.702, 3.25, -7.428], [-8.092, 0.626, -6.547], [-1.619, 0.634, -6.549], [-4.868, 0.623, -6.55], [-1.62, 2.616, -6.527], [-4.868, 2.602, -6.526], [-8.088, 2.604, -6.521], [-4.859, 0.006, -4.674], [-4.86, 3.251, -4.666], [-1.619, 0.008, -4.676], [-1.62, 3.254, -4.662], [-8.097, 0.006, -4.673], [-8.094, 3.252, -4.662], [-6.478, 2.62, -3.74], [-6.478, 0.64, -3.74], [-3.239, 2.62, -3.74], [-3.239, 0.64, -3.74], [0.0, 2.62, -3.74], [0.0, 0.64, -3.74], [-3.239, 0.008, -1.87], [-3.239, 3.253, -1.87], [0.0, 0.008, -1.87], [0.0, 3.253, -1.87], [-6.478, 0.008, -1.87], [-6.478, 3.253, -1.87], [-4.858, 2.62, -0.935], [-4.858, 0.64, -0.935], [-1.619, 2.62, -0.935], [-1.619, 0.64, -0.935], [-8.097, 2.62, -0.935], [-8.097, 0.64, -0.935], [-1.619, 0.008, 0.935], [-1.619, 3.253, 0.935], [-8.097, 0.008, 0.935], [-8.097, 3.253, 0.935], [-4.858, 0.008, 0.935], [-4.858, 3.253, 0.935], [-3.239, 2.62, 1.87], [-3.239, 0.64, 1.87], [0.0, 2.62, 1.87], [0.0, 0.64, 1.87], [-6.478, 2.62, 1.87], [-6.478, 0.64, 1.87], [0.0, 0.008, 3.74], [0.0, 3.253, 3.74], [-6.478, 0.008, 3.74], [-6.478, 3.253, 3.74], [-3.239, 0.008, 3.74], [-3.239, 3.253, 3.74], [-1.62, 2.62, 4.666], [-1.617, 0.642, 4.661], [-8.096, 2.62, 4.665], [-8.099, 0.642, 4.661], [-4.859, 2.625, 4.681], [-4.859, 0.643, 4.667], [-1.602, 5.219, 6.513], [-8.114, 5.219, 6.512], [-4.868, 5.224, 6.524], [-8.097, 3.244, 6.538], [-1.624, 3.243, 6.54], [-4.867, 3.242, 6.567], [-3.229, 0.636, 7.418], [-3.234, 2.614, 7.486], [-9.715, 0.631, 7.47], [-6.498, 0.636, 7.436], [-9.718, 2.612, 7.47], [-6.496, 2.616, 7.497], [-3.199, 5.214, 9.248], [-9.709, 5.229, 9.33], [-6.542, 5.219, 9.273], [-3.223, 3.233, 9.379], [-9.718, 3.256, 9.319], [-6.526, 3.239, 9.389], [-4.866, 0.66, 10.074], [-1.619, 0.671, 10.25], [-1.585, 2.661, 10.406], [-4.871, 2.662, 10.307], [-8.106, 0.673, 10.302], [-8.151, 2.674, 10.433], [-4.813, 5.37, 12.16], [-1.911, 4.911, 12.193], [-7.854, 4.992, 12.295], [-0.024, 2.862, 12.656], [-5.116, 2.773, 12.969], [-2.538, 1.997, 14.138], [-7.555, 2.108, 14.444], [-0.139, 0.434, 14.233], [-5.076, 0.668, 14.928], [-0.266, 3.071, 15.693], [-5.262, 3.28, 15.915], [-2.639, 4.652, 15.621], [-7.647, 4.847, 16.011], [-2.888, 2.105, 17.072], [-7.681, 2.225, 17.455], [-5.344, 0.59, 17.703], [-0.396, 0.592, 17.144], [-5.207, 3.163, 18.944], [-0.424, 3.285, 18.618], [-2.795, 4.961, 18.765], [-7.65, 4.808, 19.116], [-5.048, 0.549, 20.552], [-0.368, 0.726, 19.948], [-2.725, 2.399, 20.159], [-7.562, 2.152, 20.398], [-4.92, 3.099, 21.945], [-0.48, 2.782, 21.939], [-2.387, 5.228, 21.82], [-6.128, 5.482, 23.193], [-2.576, 3.276, 23.882], [-5.279, 3.0, 24.687], [-3.664, 0.666, 24.309], [0.973, 0.038, 22.298], [-5.493, 5.269, 26.457], [0.201, 3.634, 24.976], [-2.164, 4.687, 26.428], [-7.978, 6.006, 25.336]]}}], "notes_on_the_results": {"notes": ["at electron barriers under 0.37 eV the Fermi level is inside r²SCAN's own conduction band, whose electrons may hold the barrier up"]}, "run_times": ["structure search with the learned potential PET-MAD (144 atoms): 587 s on 16 vCPUs (AMD EPYC).", "r²SCAN relaxation in our DFT code (144 atoms): 685 s on 16 vCPUs (Intel Xeon).", "r²SCAN single point in our DFT code (144 atoms): 1,804 s on 16 vCPUs (Intel Xeon)."]}